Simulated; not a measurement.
{"formula": "CuRhO2", "space_group": "R-3m", "property": "electric field gradients and quadrupole couplings", "method": {"name": "r²SCAN", "program": "dft", "known_error": "In our tests on 74 crystals, 83 quadrupole couplings of various elements lay typically 10% from the measured ones, and within 25% four times in five, though small ones can be far off."}, "notes": ["The gradients are for atoms at rest. Vzz is the tensor's principal value of largest size. A coupling is the size of eQVzz/h, for the isotope's tabulated quadrupole moment Q (Stone, IAEA, INDC(NDS)-0833, 2021).", "The remaining notes are on the crystal's structure and ground state.", "r²SCAN puts Cu's and Ag's filled d levels too high, so such a compound's gap is typically 0.8 to 1.5 eV too narrow, and can close."], "values": {"sites": {"Cu": {"Vzz_1e21_V_per_m2": -7.88, "asymmetry": 0.0, "Vzz_axis": "along c (towards a neighbouring O)", "isotope": "63Cu", "quadrupole_coupling_size_MHz": 41.9, "highest_NQR_line_MHz": 21.0}, "Rh": {"Vzz_1e21_V_per_m2": 0.65, "asymmetry": 0.0}, "O": {"Vzz_1e21_V_per_m2": 0.133, "asymmetry": 0.0, "isotope": "17O", "quadrupole_coupling_size_MHz": 0.082, "highest_NQR_line_MHz": 0.025}}}, "structure": {"cell": {"a": 3.085, "c": 17.023}, "sites": [["Cu", "3a", 0, 0, 0], ["Rh", "3b", 0, 0, 0.5], ["O", "6c", 0, 0, 0.1072]], "relaxed_in": "r²SCAN", "starting_structure": "a measured one from the Crystallography Open Database"}, "ground_state": {"method": "r²SCAN", "program": "dft", "energy_above_hull_meV_per_atom": 0, "magnetic_order": "none"}, "notes_on_the_results": {"notes": ["By Löwdin's projections, Cu's d orbitals hold 9.63 electrons, and dxy + dx²−y² − (dxz + dyz)/2 − dz² is +0.31, with z along the axis of Vzz. These counts move charge from anions to cations, so they compare only between sites with like neighbours, and to about 0.03 electron. A positive imbalance makes Vzz more positive, but uneven p orbitals, which aren't counted, often outweigh it."]}, "run_times": {"this_property": ["r²SCAN single point with electric field gradients (4 atoms, 864 k-points): 3 s on 4 vCPUs (AMD EPYC).", "r²SCAN single point (4 atoms, 864 k-points): 3 s on 4 vCPUs (AMD EPYC).", "Together these used 24 vCPU-seconds."]}}